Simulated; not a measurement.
{"film": "amorphous InGaZnO₄ of low density (5.53 g/cm³)", "defect": "an oxygen vacancy", "method": "Plane-wave PAW DFT in VASP 6.6.1, with the potentials In_d, Ga_d_GW, Zn, O and H, at 450 eV, in a periodic amorphous cell of about 72 metal atoms, made self-consistent at the one k-point (¼, ¼, ¼). Each run begins with a rough one in PBEsol, which in a charged cell gives a BRMIX warning, as it starts from neutral atoms. Every run is a single point at a structure that r²SCAN relaxed in our DFT code, in a cell that a learned potential had quenched. A defect's structure is a minimum from a search about one site. It needn't be the lowest there, nor its charge the stable one. The cell has one defect for about 100 O, and a uniform background cancels any charge. Its O are matched to the perfect film's by the least movement, which also names any vacant site, and a distance from the defect is from the nearest of that site and its H. r²SCAN and LAK are meta-GGAs, and HSE06 is a screened hybrid. A shift is a core electron's binding energy, as XPS sees it, less its element's mean in the perfect cell. An initial-state shift has no hole, and is that of the depth of r²SCAN's 1s level, for the metals too. A shift with the hole comes from the cost in total energy of taking an electron from one atom's O 1s, In 3d, Ga 2p or Zn 2p shell and out of the cell, while the valence electrons relax, without spin, and the atoms and the other core electrons are held. That cost less the 1s level's depth is set against its mean over eight O, or two atoms of that metal, drawn at random from the perfect cell, and the difference is added to the initial-state shift. A defect's cell is aligned with the perfect one on the levels of the half of the atoms that lie furthest from the defect. The atoms described are any hydroxyl's O, the nearest metal to any H on metal and, where electrons are trapped, the nearby metal or pair of metals whose spheres gain most s electrons in r²SCAN. Beside an H, those must also match the metals that hold the electrons in our DFT code. If that leaves no O or no metal, the most changed one is added, which is that within 4 Å whose 1s level the defect moves most, up or down. In, Ga and Zn count as bonded to O within 2.65, 2.35 and 2.5 Å, and to H within 2.45, 2.2 and 2.25, and H to O within 1.3.", "film's_making": "The film is modelled by 8 cubic, periodic and stoichiometric cells of 168 atoms, with no surface and no hydrogen of their own. A learned potential cooled each from a melt, at 10 K/ps from 1,900 to 700 K, in a swollen box that it then released, which left it less dense, with wider voids. r²SCAN relaxed the cells to zero pressure, though a cube keeps a shear stress of about 1 GPa, and aged them: it put a vacancy (neutral, and +2) or a proton at each O, or a hydride beside each metal atom, relaxed, undid that and relaxed again, and kept any form that was over 0.04 eV lower with no O–O or metal–metal bond. A wider search can still find lower ones. A sputtered or ALD film isn't made so, and its structure may differ.", "known_errors": "An initial-state shift can have the wrong sign beside a defect: in our first 450 or so defects, r²SCAN's hole added 0.4 to 1.0 eV at a hydroxyl, and took 0.3 to 1.0 eV from a metal with trapped electrons, 0.2 ± 0.1 from a hydride's metal and 0.1 ± 0.2 from an O beside a vacancy. Beside a charged defect that was alone, with no free carriers, the shifts would be roughly 0.2 eV higher for each positive charge and lower for each negative one, which can be 100% of them, and that isn't added. The few drawn atoms leave the zero of the shifts with a hole unsure by about 0.04 eV, or 8% of a shift of 0.5 eV. In five defects' cells, a cutoff of 600 eV or four k-points moved r²SCAN's shifts by at most 0.01 eV, or 2% of their mean size. Between gases, such shifts were within about 5% of those of PySCF with all electrons, though each metal had only two or three gases. No larger cell was tried, and no second code has repeated a film.", "lab_check": "Against hydroxyls' measured O 1s shifts in eight crystalline hydroxides and oxyhydroxides, r²SCAN's were 14% (0.16 eV) off on average, mostly too small, which passes our bar of 25%. LAK's and HSE06's were 12% off. In amorphous InGaZnO₄, ZnGa₂O₄ and ZnAl₂O₄, seven separations of O 1s from a metal's line, less the same in that metal's own oxide, were 92% (0.23 eV) off in r²SCAN, which misses that bar, though the sources themselves scatter by 0.1 to 0.3 eV. The shifts of metal–metal bonds in GaSe and InSe had the right sign and were 33% too small, but are too few for a test. No shift at a vacancy or a hydride was checked.", "series": "XPS shifts: oxygen vacancies in amorphous InGaZnO₄ of low density (5.53 g/cm³)", "cell": {"name": "cell 5, site 101", "atoms_with_no_defect": "In24 Ga24 Zn24 O96", "side_Å": 13.09, "film's_density_g/cm³": 5.53}, "charge": "0", "metals_about_the_vacant_site_in_the_perfect_film": "In2Ga", "atoms_within_4_Å_of_the_defect_or_described_below,_by_their_numbers_in_this_cell,_xyz_in_Å": "the vacant site: 0.00 0.00 0.00; Ga 46: 0.02 0.89 -0.75; In 14: -1.46 -0.95 0.53; O 72: 1.81 0.31 -0.61; In 6: 1.96 -1.67 -0.06; O 128: -0.39 0.64 -2.54; O 157: 0.17 2.71 -0.40; O 114: 0.47 -2.55 1.14; O 110: -1.10 -0.70 2.81; O 113: -1.56 -2.29 -1.70; Ga 26: 0.46 -1.67 2.83; O 111: -1.87 2.27 1.61; O 82: 1.48 -2.47 -1.86; O 164: 2.00 -0.65 2.74; O 146: -3.45 -0.40 0.39; Zn 62: -1.24 1.30 3.14; Ga 41: -0.14 -2.30 -2.85; In 3: 3.10 1.89 -0.59; O 103: -2.51 2.47 -1.22; Ga 36: -1.58 3.38 0.21; Zn 71: 1.90 1.30 3.01; O 131: 2.41 2.54 1.58; Zn 65: -2.10 1.44 -2.96; O 90: -2.49 -2.88 0.90; Zn 51: -3.78 1.25 -0.40", "about_this_form": ["The perfect film here is a lower form of the cell, to which the search for this defect led, though the drawn atoms are the first form's."], "atoms": [{"line": "O 1s of atom 111", "is": "the most changed O within 4 Å", "neighbours_(and_how_many_O_each_metal_has)": "Ga at 1.81 Å (5 O), Zn at 1.92 Å (4 O), Zn at 1.93 Å (4 O)", "from_the_defect_Å": 3.36, "in_the_perfect_film": "Ga at 1.84 Å (5 O), Zn at 1.95 Å (4 O), Zn at 1.98 Å (4 O), Zn at 2.28 Å (4 O)", "moved_from_there_Å": 0.22, "initial-state_shift_in_r²SCAN_eV": -1.11, "of_which_the_change_from_the_perfect_film_eV": -0.46, "shift_with_the_hole_eV": {"r²SCAN": -1.12, "LAK": -1.14, "HSE06": -1.2}}, {"line": "In 3d of atom 14", "is": "a metal with a share of the trapped electrons", "neighbours": "O at 2.07, 2.22, 2.32, 2.58 and 2.60 Å; nearest metal Ga at 2.69 Å", "from_the_defect_Å": 1.82, "in_the_perfect_film": "O at 2.04, 2.06, 2.13, 2.28, 2.30 and 2.44 Å; nearest metal Ga at 3.00 Å", "moved_from_there_Å": 0.3, "s_electrons_gained_in_r²SCAN": 0.14, "initial-state_shift_in_r²SCAN_eV": 0.06, "of_which_the_change_from_the_perfect_film_eV": 0.25, "shift_with_the_hole_eV": {"r²SCAN": -0.47, "LAK": -0.44, "HSE06": -0.54}}, {"line": "Ga 2p of atom 46", "is": "a metal with a share of the trapped electrons", "neighbours": "O at 1.85, 1.86 and 1.88 Å; nearest metal In at 2.69 Å", "from_the_defect_Å": 1.16, "in_the_perfect_film": "O at 1.80, 1.80, 1.86 and 1.87 Å; nearest metal In at 3.00 Å", "moved_from_there_Å": 0.76, "s_electrons_gained_in_r²SCAN": 0.06, "initial-state_shift_in_r²SCAN_eV": -0.24, "of_which_the_change_from_the_perfect_film_eV": 0.23, "shift_with_the_hole_eV": {"r²SCAN": -0.81, "LAK": -0.87, "HSE06": -0.87}}], "other_atoms_within_4_Å": {"columns": "the atom (and its neighbours), its distance from the defect in Å, its initial-state shift in r²SCAN, and the change in that from the perfect film, in eV", "rows": ["O 72 (In2Ga) 1.93 0.05 0.07", "In 6 (4 O, was 5 O) 2.58 0.26 0.11", "O 128 (Ga2Zn) 2.65 -0.55 -0.29", "O 157 (InGa2) 2.74 -0.49 -0.17", "O 114 (In2GaZn) 2.84 0.53 0.20", "O 110 (In2GaZn) 3.10 0.13 -0.10", "O 113 (In2GaZn) 3.25 0.18 -0.31", "Ga 26 (4 O) 3.32 0.17 -0.04", "O 82 (InGa2, was InGa2Zn) 3.42 0.17 -0.45", "O 164 (GaZn2) 3.45 0.47 0.04", "O 146 (In2Zn) 3.50 -0.84 -0.27", "Zn 62 (4 O) 3.62 -0.58 -0.16", "Ga 41 (4 O) 3.66 -0.10 -0.31", "In 3 (5 O) 3.67 -0.01 0.03", "O 103 (GaZn3) 3.73 -0.28 0.02", "Ga 36 (5 O) 3.74 -0.72 -0.15", "Zn 71 (4 O) 3.79 0.12 -0.05", "O 131 (In3Zn) 3.84 -0.26 -0.09", "Zn 65 (4 O) 3.90 -0.18 0.09", "O 90 (In4) 3.92 0.09 -0.14", "Zn 51 (4 O) 4.00 -0.09 0.07"]}, "initial-state_shifts_in_r²SCAN_of_the_cell's_95_O": {"mean_change_from_the_perfect_film_of_the_13_within_4_Å_eV": -0.15, "greatest_eV": {"here": 0.95, "at_the_same_sites_in_the_perfect_film": 0.97}, "number_over_+0.8_eV": {"here": 3, "at_the_same_sites_in_the_perfect_film": 2}}, "mean_seconds_for_one_hole_on_16_vCPUs,_with_the_last_two_starting_from_r²SCAN's_orbitals": {"the start in PBEsol": 240, "r²SCAN": 421, "LAK": 465, "HSE06": 2560}, "run_times": ["r²SCAN ground state, with core levels and field gradients, in VASP, 2 runs (167 to 168 atoms): 809 to 894 s each on 16 vCPUs (AMD EPYC).", "single points with a core hole in r²SCAN, then LAK, then HSE06, in VASP, 3 runs (167 atoms): 3,546 to 3,880 s each on 16 vCPUs (AMD EPYC, Intel Xeon).", "LAK ground state, with core levels and field gradients, in VASP (167 atoms): 797 s on 16 vCPUs (AMD EPYC).", "HSE06 ground state, with core levels and field gradients, in VASP (167 atoms): 3,380 s on 16 vCPUs (AMD EPYC)."]}